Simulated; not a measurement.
{"formula": "ReO2Cl3", "space_group": "Pnnm", "property": "band gap", "method": {"name": "HSE06, without phonons or spin–orbit coupling, but for the values that name the coupling", "program": "dft", "known_error": ""}, "notes": ["The change that spin–orbit coupling makes to the gap is from HSE06 made self-consistent with it.", "Coordinates of k are in the reciprocal axes of the conventional cell."], "values": {"band_gap_eV": 3.11, "gap_type": "direct", "valence_top_at": "Γ", "conduction_bottom_at": "Γ", "least_direct_gap_eV": 3.11, "band_gap_with_spin_orbit_eV": 3.04, "gap_type_with_spin_orbit": "indirect, but nearly direct", "least_direct_gap_with_spin_orbit_eV": 3.05}, "structure": {"cell": {"a": 8.002, "b": 8.091, "c": 7.603}, "sites": [["Re", "4g", 0.0726, 0.2428, 0], ["O", "8h", 0.1071, 0.3645, 0.1756], ["Cl", "4e", 0, 0, 0.2131], ["Cl", "4g", 0.2094, 0.7234, 0], ["Cl", "4g", 0.3288, 0.1231, 0]], "relaxed_in": "r²SCAN+rVV10", "starting_structure": "a calculated one from the Materials Project"}, "ground_state": {"method": "r²SCAN+rVV10", "program": "dft", "energy_above_hull_meV_per_atom": 2, "band_gap_eV": 2.16, "band_gap_with_spin_orbit_eV": 2.11, "magnetic_order": "none"}, "notes_on_the_results": {"notes": ["The conduction bands are as low at the zone-boundary point k = (0.5, 0.5, 0.5), to within 0.01 eV."]}, "run_times": {"this_property": ["HSE06 single point with band energies, 2 runs (24 atoms): 12 s (8 k-points, bands at 1 k-point) and 25 s (3×3×3 k-mesh, bands at 9 k-points) on 16 vCPUs (AMD EPYC).", "HSE06+SOC single point with band energies (24 atoms, 8 k-points, bands at 1 k-point): 51 s on 32 vCPUs (AMD EPYC).", "Together these used 37 vCPU-minutes."]}}